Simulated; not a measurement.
{"material": "Ta₅B₆ on c-BN(001)", "family": "contacts to nitride semiconductors", "design": {"semiconductor": "c-BN", "face": "(001)", "contact": "Ta5B6"}, "name": "Ta₅B₆ on c-BN(001)", "semiconductor": "c-BN", "semiconductor_face": "(001)", "contact": "Ta5B6", "contact_structure": "relaxed from COD 1511648", "contact_space_group": "Cmmm", "spin": "none, so any magnetic order is left out", "terminating_element": null, "segregated_element": null, "method": "Periodic cells of alternating semiconductor and contact, each with two interfaces and its own orientation of the contact, which takes the strain. The learned potential PET-MAD chose each cell's endings and arrangement. Our DFT code then relaxed all but the semiconductor's middle in r²SCAN (PAW, 480 eV). A barrier joins r²SCAN's Fermi level to the bulk's HSE06 band edges through the electrostatic potential in that middle, with spin–orbit coupling in the valence edge. It and the interface energy are means of the cell's two interfaces. The interface energy is against the bulk semiconductor and the strained contact, whose strain energy is the learned potential's, at the chemical potentials given, which are in the middle of any range that is left free, and against the pure element for any added atoms. That with no reservoir has each cell at the potentials that favour it least, of those that the two crystals allow. A relaxation has settled once its forces are under 0.12 eV/Å and the next step promises under 0.03 eV, or once they are under 0.35 eV/Å and two steps have gained under 0.03 eV.", "check_against_measurements": {"summary": "This method failed its comparison with measurements on such contacts. Against published electron barriers of 13 contacts on GaN and AlN, it was 1.16 eV off (root mean square), though studies of n-type and p-type layers differ by more than that among themselves. Within one study, the difference between two contacts was 1.00 eV off, which is worse than the 0.42 eV of predicting none. AlGaN₂, BN, most compounds and interface energies are unchecked. That comparison came before the search was made to favour stoichiometric faces, and a rerun of most of its cases was still worse than predicting none. The calculated gaps of GaN and AlN are 3.15 and 5.61 eV, against a measured 3.43 (Liu et al., MRS Proceedings) and 6.02 (Physical Review B 82, 075208, 2010). So these values are this method's, and aren't known to be a real contact's.", "properties": {}}, "notes": ["with one cell, the barrier is that of the arrangement found, and another search could give a different one", "every interface is clean and at 0 K; the search lets the outer 3 to 4 Å of each crystal mix, which for a reactive metal can take up most or all of the contact, as that may be only 11 Å thick", "the search is short and can miss the lowest arrangement, and the barriers have no image lowering or band bending", "the k-mesh is shifted to leave out the zone's centre, so states at a band's very edge aren't sampled; a negative barrier means that the Fermi level lies in the band, and its size is rough", "VASP supplied the band edges' small steps from the k-mesh to the true extrema, and the spin–orbit shift", "in choosing the cells, any more or less N than a stoichiometric face has was priced at whichever end of the semiconductor's range of chemical potentials favours it least"], "electron_barrier_eV": 3.09, "hole_barrier_eV": 2.69, "hse06_band_gap_eV": 5.78, "interface_energy_J_per_m2": 4.42, "interface_energy_with_no_reservoir_J_per_m2": 4.89, "values_are": "means over the cells", "cells_without_a_result": 0, "barrier_standard_error_eV": 0.27, "barrier_standard_error_is": "from the 0.27 eV by which such a contact's cells usually scatter", "chemical_potentials_against_the_elements_eV": {"B": -0.78, "N": -1.86, "Ta": -0.93}, "cells": [{"contact_face": "(010)", "contact_strains_percent": [2.8, -1.7], "area_angstrom2": 52.2, "formula": "B132N82Ta45", "electron_barrier_eV": 3.09, "hole_barrier_eV": 2.69, "interface_energy_J_per_m2": 4.42, "k_mesh": [4, 4, 1], "largest_force_eV_per_angstrom": 0.184, "relaxation_settled": true, "thickest_mixed_layer_angstrom": 0.0, "contact_atoms": 95, "contact_atoms_over_3.6_angstrom_from_the_semiconductors": 69, "structure_from_the_learned_potential": {"lattice_angstrom": [[5.11, 5.11, 0.0], [-5.11, 5.11, 0.0], [-0.88, -1.625, 39.456]], "species": ["Ta", "Ta", "Ta", "Ta", "Ta", "B", "B", "B", "B", "B", "B", "B", "B", "B", "B", "Ta", "Ta", "Ta", "Ta", "Ta", "N", "B", "N", "N", "N", "N", "B", "B", "B", "B", "B", "B", "B", "B", "N", "N", "N", "N", "N", "N", "N", "N", "B", "B", "B", "B", "B", "B", "B", "B", "N", "N", "N", "N", "N", "N", "N", "N", "B", "B", "B", "B", "B", "B", "B", "B", "N", "N", "N", "N", "N", "N", "N", "N", "B", "B", "B", "B", "B", "B", "B", "B", "N", "N", "N", "N", "N", "N", "N", "N", "B", "B", "B", "B", "B", "B", "B", "B", "N", "N", "N", "N", "N", "N", "N", "N", "B", "B", "B", "B", "B", "B", "B", "B", "N", "N", "N", "N", "N", "N", "N", "N", "B", "B", "B", "B", "B", "B", "B", "B", "N", "N", "N", "N", "N", "N", "N", "N", "B", "B", "B", "B", "B", "B", "B", "B", "N", "N", "N", "N", "N", "N", "N", "N", "B", "B", "B", "B", "B", "B", "B", "B", "N", "N", "N", "N", "N", "N", "N", "N", "B", "B", "B", "B", "B", "B", "B", "B", "N", "N", "N", "N", "N", "B", "Ta", "Ta", "Ta", "Ta", "Ta", "B", "B", "B", "B", "B", "B", "B", "B", "B", "B", "Ta", "Ta", "Ta", "Ta", "Ta", "Ta", "Ta", "Ta", "Ta", "Ta", "B", "B", "B", "B", "B", "B", "B", "B", "B", "B", "Ta", "Ta", "Ta", "Ta", "Ta", "B", "B", "B", "B", "B", "B", "B", "B", "B", "B", "Ta", "Ta", "Ta", "Ta", "Ta", "Ta", "Ta", "Ta", "Ta", "Ta", "B", "B", "B", "B", "B", "B", "B", "B", "B", "B", "Ta", "Ta", "Ta", "Ta", "Ta"], "cartesian_positions_angstrom": [[-0.103, 1.11, -14.136], [-1.11, 8.253, -14.113], [0.917, 4.174, -14.094], [-2.158, 5.181, -14.096], [1.932, 7.239, -14.099], [-1.153, 3.152, -13.37], [1.939, 2.133, -13.378], [2.968, 5.194, -13.368], [-0.093, 6.214, -13.371], [-4.184, 4.163, -13.311], [-1.647, 1.639, -12.452], [2.514, 3.652, -12.425], [-3.682, 5.687, -12.425], [-0.695, 4.662, -12.401], [0.423, 7.783, -12.363], [-1.622, 6.697, -11.553], [0.378, 2.631, -11.553], [4.526, 4.801, -11.552], [1.379, 5.657, -11.481], [-2.701, 3.492, -11.275], [1.004, 3.996, -10.229], [0.125, 8.243, -10.141], [-0.026, 1.22, -9.986], [2.473, 6.498, -9.901], [-0.003, 6.665, -9.874], [-2.54, 6.435, -9.84], [3.806, 6.406, -9.149], [-3.849, 6.357, -9.113], [-1.298, 6.414, -9.012], [1.284, 6.432, -8.97], [-3.618, 3.763, -8.948], [-1.043, 8.911, -8.929], [-1.668, 3.809, -8.938], [1.208, 3.867, -8.893], [3.826, 5.087, -8.182], [-1.273, 5.092, -8.159], [-1.291, 2.56, -8.148], [-3.83, 5.093, -8.133], [1.263, 2.572, -8.129], [-1.292, 7.688, -8.084], [1.279, 5.121, -8.084], [1.305, 7.647, -8.012], [-0.014, 2.56, -7.22], [-5.094, 5.112, -7.221], [2.534, 2.566, -7.192], [2.562, 5.105, -7.201], [-2.565, 5.115, -7.206], [-0.006, 5.096, -7.19], [0.012, 7.673, -7.153], [-2.539, 2.535, -7.154], [-0.004, 1.273, -6.329], [-2.557, 6.388, -6.32], [2.545, 3.836, -6.306], [-0.007, 3.825, -6.309], [-0.005, 8.96, -6.302], [-2.547, 3.836, -6.303], [2.572, 6.369, -6.295], [-0.011, 6.38, -6.304], [1.266, 3.837, -5.401], [1.274, 1.286, -5.413], [-3.829, 3.841, -5.398], [-1.274, 3.829, -5.398], [-1.268, 1.27, -5.4], [1.276, 6.383, -5.397], [3.827, 3.833, -5.397], [-1.28, 6.384, -5.402], [1.279, 7.666, -4.511], [1.27, 5.112, -4.507], [1.284, 2.558, -4.512], [-3.836, 5.12, -4.514], [-1.276, 7.66, -4.514], [-1.278, 5.108, -4.511], [-1.271, 2.549, -4.508], [3.832, 5.106, -4.509], [5.107, 5.11, -3.607], [0.004, 2.556, -3.606], [-2.549, 2.557, -3.605], [-2.554, 5.109, -3.607], [2.563, 2.557, -3.604], [2.555, 5.109, -3.605], [-0.006, 5.11, -3.601], [0.0, 7.665, -3.605], [0.0, 1.278, -2.71], [0.0, 3.832, -2.71], [-2.555, 3.832, -2.71], [-2.555, 6.387, -2.71], [2.555, 3.832, -2.71], [2.555, 6.387, -2.71], [0.0, 6.387, -2.71], [0.0, 8.942, -2.71], [-3.832, 3.832, -1.807], [1.278, 1.278, -1.807], [3.832, 6.387, -1.807], [-1.278, 3.832, -1.807], [-1.278, 6.387, -1.807], [3.832, 3.832, -1.807], [1.278, 3.832, -1.807], [1.278, 6.387, -1.807], [-3.832, 5.11, -0.903], [1.278, 2.555, -0.903], [-1.278, 2.555, -0.903], [-1.278, 5.11, -0.903], [-1.278, 7.665, -0.903], [3.832, 5.11, -0.903], [1.278, 5.11, -0.903], [1.278, 7.665, -0.903], [-2.555, 2.555, 0.0], [-2.555, 5.11, 0.0], [5.11, 5.11, 0.0], [0.0, 2.555, 0.0], [0.0, 5.11, 0.0], [0.0, 7.665, 0.0], [2.555, 2.555, 0.0], [2.555, 5.11, 0.0], [-2.555, 3.832, 0.903], [-2.555, 6.387, 0.903], [0.0, 1.278, 0.903], [0.0, 3.832, 0.903], [0.0, 6.387, 0.903], [0.0, 8.942, 0.903], [2.555, 3.832, 0.903], [2.555, 6.387, 0.903], [3.832, 6.387, 1.807], [-1.278, 3.832, 1.807], [-3.832, 3.832, 1.807], [1.278, 1.278, 1.807], [1.278, 3.832, 1.807], [1.278, 6.387, 1.807], [-1.278, 6.387, 1.807], [3.832, 3.832, 1.807], [-1.278, 2.555, 2.71], [-1.278, 5.11, 2.71], [-3.832, 5.11, 2.71], [1.278, 2.555, 2.71], [1.278, 5.11, 2.71], [1.278, 7.665, 2.71], [-1.278, 7.665, 2.71], [3.832, 5.11, 2.71], [5.111, 5.106, 3.606], [0.003, 2.557, 3.604], [2.557, 7.658, 3.6], [-2.552, 5.104, 3.606], [2.553, 2.561, 3.602], [2.555, 5.111, 3.598], [0.001, 5.109, 3.605], [0.0, 7.664, 3.602], [-2.561, 3.814, 4.507], [-2.553, 6.394, 4.504], [-0.006, 6.388, 4.514], [-0.004, 8.937, 4.517], [2.54, 3.846, 4.511], [2.552, 6.379, 4.512], [0.009, 1.283, 4.52], [0.002, 3.826, 4.53], [-1.284, 6.408, 5.385], [-1.29, 3.802, 5.393], [3.809, 3.86, 5.394], [1.282, 8.923, 5.393], [1.292, 1.294, 5.401], [1.275, 6.369, 5.401], [3.837, 6.371, 5.404], [1.285, 3.843, 5.44], [-1.287, 5.085, 6.272], [-3.845, 5.102, 6.29], [-1.285, 7.725, 6.29], [3.817, 5.106, 6.313], [1.306, 7.63, 6.338], [1.26, 5.142, 6.343], [-1.278, 2.545, 6.339], [1.309, 2.549, 6.365], [-2.565, 5.103, 7.0], [2.59, 7.275, 7.161], [0.002, 7.698, 7.196], [2.591, 2.679, 7.218], [-0.01, 5.109, 7.242], [5.06, 5.092, 7.252], [2.549, 5.29, 7.263], [0.011, 2.543, 7.304], [-0.322, 6.434, 8.077], [0.086, 8.941, 8.079], [0.103, 3.848, 8.103], [-0.113, 1.244, 8.116], [-2.524, 5.246, 8.392], [-1.881, 6.659, 8.566], [2.015, 3.621, 9.472], [3.141, 6.551, 9.503], [-4.126, 5.528, 9.683], [-0.986, 4.553, 9.707], [0.09, 7.738, 9.707], [-2.01, 6.707, 10.475], [1.089, 5.598, 10.514], [4.069, 4.606, 10.539], [-2.999, 3.494, 10.556], [0.03, 2.526, 10.563], [-1.516, 8.178, 11.459], [0.572, 4.058, 11.486], [1.596, 7.123, 11.499], [-2.529, 5.099, 11.503], [-0.509, 1.018, 11.507], [-0.475, 6.112, 12.207], [1.569, 2.031, 12.215], [2.579, 5.092, 12.226], [-1.492, 3.041, 12.243], [0.542, 9.19, 12.244], [-2.519, 5.099, 14.038], [-1.498, 8.16, 14.04], [0.546, 4.074, 14.043], [-0.476, 1.006, 14.049], [1.566, 7.137, 14.048], [0.546, 9.183, 14.766], [1.567, 2.029, 14.76], [-1.499, 3.053, 14.767], [2.588, 5.094, 14.765], [-0.477, 6.117, 14.76], [-4.052, 5.604, 15.739], [2.079, 3.56, 15.737], [-0.988, 4.584, 15.738], [3.1, 6.626, 15.74], [0.033, 7.648, 15.738], [-2.009, 6.628, 16.624], [4.123, 4.583, 16.625], [1.057, 5.605, 16.625], [0.036, 2.54, 16.625], [-3.03, 3.562, 16.624], [-4.053, 5.606, 17.51], [2.078, 3.562, 17.51], [-0.988, 4.584, 17.51], [3.1, 6.628, 17.511], [0.034, 7.649, 17.51], [1.567, 2.029, 18.487], [2.589, 5.095, 18.487], [-0.477, 6.118, 18.487], [-1.499, 3.052, 18.487], [0.545, 9.183, 18.487], [-2.52, 5.096, 19.204], [-1.498, 8.162, 19.204], [0.545, 4.074, 19.204], [-0.476, 1.008, 19.204], [1.567, 7.14, 19.204], [1.569, 2.031, 21.014], [2.59, 5.098, 21.014], [-0.475, 6.119, 21.014], [-1.497, 3.054, 21.014], [0.547, 9.185, 21.014], [-2.518, 5.096, 21.739], [-1.497, 8.162, 21.738], [0.546, 4.074, 21.74], [-0.475, 1.009, 21.738], [1.567, 7.141, 21.739], [-2.008, 6.627, 22.796], [4.124, 4.586, 22.79], [1.057, 5.606, 22.798], [0.036, 2.541, 22.798], [-3.03, 3.566, 22.798], [-4.049, 5.61, 23.52], [2.08, 3.566, 23.52], [-0.987, 4.584, 23.526], [3.099, 6.632, 23.517], [0.035, 7.652, 23.52]]}, "structure_relaxed_in_r2scan": {"lattice_angstrom": [[5.11, 5.11, 0.0], [-5.11, 5.11, 0.0], [-0.892, -1.62, 39.529]], "species": ["Ta", "Ta", "Ta", "Ta", "Ta", "B", "B", "B", "B", "B", "B", "B", "B", "B", "B", "Ta", "Ta", "Ta", "Ta", "Ta", "N", "B", "N", "N", "N", "N", "B", "B", "B", "B", "B", "B", "B", "B", "N", "N", "N", "N", "N", "N", "N", "N", "B", "B", "B", "B", "B", "B", "B", "B", "N", "N", "N", "N", "N", "N", "N", "N", "B", "B", "B", "B", "B", "B", "B", "B", "N", "N", "N", "N", "N", "N", "N", "N", "B", "B", "B", "B", "B", "B", "B", "B", "N", "N", "N", "N", "N", "N", "N", "N", "B", "B", "B", "B", "B", "B", "B", "B", "N", "N", "N", "N", "N", "N", "N", "N", "B", "B", "B", "B", "B", "B", "B", "B", "N", "N", "N", "N", "N", "N", "N", "N", "B", "B", "B", "B", "B", "B", "B", "B", "N", "N", "N", "N", "N", "N", "N", "N", "B", "B", "B", "B", "B", "B", "B", "B", "N", "N", "N", "N", "N", "N", "N", "N", "B", "B", "B", "B", "B", "B", "B", "B", "N", "N", "N", "N", "N", "N", "N", "N", "B", "B", "B", "B", "B", "B", "B", "B", "N", "N", "N", "N", "N", "B", "Ta", "Ta", "Ta", "Ta", "Ta", "B", "B", "B", "B", "B", "B", "B", "B", "B", "B", "Ta", "Ta", "Ta", "Ta", "Ta", "Ta", "Ta", "Ta", "Ta", "Ta", "B", "B", "B", "B", "B", "B", "B", "B", "B", "B", "Ta", "Ta", "Ta", "Ta", "Ta", "B", "B", "B", "B", "B", "B", "B", "B", "B", "B", "Ta", "Ta", "Ta", "Ta", "Ta", "Ta", "Ta", "Ta", "Ta", "Ta", "B", "B", "B", "B", "B", "B", "B", "B", "B", "B", "Ta", "Ta", "Ta", "Ta", "Ta"], "cartesian_positions_angstrom": [[-0.096, 1.122, -14.169], [-1.103, 8.258, -14.164], [0.924, 4.187, -14.132], [-2.147, 5.193, -14.122], [1.958, 7.253, -14.135], [-1.145, 3.166, -13.38], [1.945, 2.147, -13.4], [2.99, 5.198, -13.395], [-0.081, 6.226, -13.41], [-4.165, 4.175, -13.334], [-1.648, 1.642, -12.473], [2.506, 3.664, -12.462], [-3.668, 5.72, -12.458], [-0.676, 4.662, -12.421], [0.432, 7.767, -12.437], [-1.618, 6.708, -11.585], [0.369, 2.633, -11.555], [4.537, 4.773, -11.607], [1.393, 5.634, -11.521], [-2.684, 3.487, -11.278], [1.023, 3.986, -10.232], [0.106, 8.255, -10.109], [-0.026, 1.221, -10.005], [2.481, 6.514, -9.933], [-0.006, 6.681, -9.897], [-2.541, 6.413, -9.877], [3.807, 6.415, -9.169], [-3.85, 6.35, -9.14], [-1.299, 6.414, -9.03], [1.292, 6.446, -9.004], [-3.885, 3.769, -8.94], [-0.962, 8.912, -8.921], [-1.533, 3.802, -9.049], [1.225, 3.87, -8.898], [3.837, 5.094, -8.185], [-1.268, 5.084, -8.187], [-1.285, 2.571, -8.171], [-3.837, 5.094, -8.142], [1.26, 2.567, -8.14], [-1.287, 7.678, -8.091], [1.28, 5.134, -8.098], [1.296, 7.651, -8.025], [-0.017, 2.561, -7.245], [-5.102, 5.124, -7.238], [2.542, 2.567, -7.223], [2.57, 5.106, -7.231], [-2.561, 5.109, -7.244], [-0.012, 5.099, -7.222], [0.008, 7.658, -7.17], [-2.543, 2.546, -7.198], [-0.006, 1.28, -6.332], [-2.556, 6.386, -6.332], [2.553, 3.838, -6.319], [-0.008, 3.83, -6.323], [-0.004, 8.955, -6.305], [-2.545, 3.839, -6.316], [2.578, 6.377, -6.313], [-0.012, 6.376, -6.308], [1.275, 3.836, -5.422], [1.277, 1.28, -5.428], [-3.829, 3.835, -5.415], [-1.278, 3.835, -5.414], [-1.273, 1.276, -5.414], [1.282, 6.375, -5.415], [3.83, 3.835, -5.412], [-1.283, 6.383, -5.413], [1.279, 7.66, -4.518], [1.278, 5.107, -4.51], [1.278, 2.557, -4.521], [-3.833, 5.112, -4.519], [-1.281, 7.664, -4.514], [-1.281, 5.11, -4.51], [-1.275, 2.556, -4.512], [3.836, 5.11, -4.511], [5.112, 5.11, -3.612], [0.002, 2.555, -3.614], [-2.554, 2.554, -3.613], [-2.557, 5.111, -3.612], [2.554, 2.555, -3.613], [2.558, 5.11, -3.611], [-0.002, 5.11, -3.611], [-0.001, 7.664, -3.614], [0.0, 1.278, -2.71], [0.0, 3.832, -2.71], [-2.555, 3.832, -2.71], [-2.555, 6.387, -2.71], [2.555, 3.832, -2.71], [2.555, 6.387, -2.71], [0.0, 6.387, -2.71], [0.0, 8.942, -2.71], [-3.832, 3.832, -1.807], [1.278, 1.278, -1.807], [3.832, 6.387, -1.807], [-1.278, 3.832, -1.807], [-1.278, 6.387, -1.807], [3.832, 3.832, -1.807], [1.278, 3.832, -1.807], [1.278, 6.387, -1.807], [-3.832, 5.11, -0.903], [1.278, 2.555, -0.903], [-1.278, 2.555, -0.903], [-1.278, 5.11, -0.903], [-1.278, 7.665, -0.903], [3.832, 5.11, -0.903], [1.278, 5.11, -0.903], [1.278, 7.665, -0.903], [-2.555, 2.555, 0.0], [-2.555, 5.11, 0.0], [5.11, 5.11, 0.0], [0.0, 2.555, 0.0], [0.0, 5.11, 0.0], [0.0, 7.665, 0.0], [2.555, 2.555, 0.0], [2.555, 5.11, 0.0], [-2.555, 3.832, 0.903], [-2.555, 6.387, 0.903], [0.0, 1.278, 0.903], [0.0, 3.832, 0.903], [0.0, 6.387, 0.903], [0.0, 8.942, 0.903], [2.555, 3.832, 0.903], [2.555, 6.387, 0.903], [3.832, 6.387, 1.807], [-1.278, 3.832, 1.807], [-3.832, 3.832, 1.807], [1.278, 1.278, 1.807], [1.278, 3.832, 1.807], [1.278, 6.387, 1.807], [-1.278, 6.387, 1.807], [3.832, 3.832, 1.807], [-1.278, 2.555, 2.71], [-1.278, 5.11, 2.71], [-3.832, 5.11, 2.71], [1.278, 2.555, 2.71], [1.278, 5.11, 2.71], [1.278, 7.665, 2.71], [-1.278, 7.665, 2.71], [3.832, 5.11, 2.71], [5.115, 5.112, 3.614], [-0.0, 2.554, 3.616], [2.555, 7.659, 3.61], [-2.555, 5.112, 3.61], [2.551, 2.564, 3.608], [2.552, 5.109, 3.611], [-0.0, 5.108, 3.617], [0.003, 7.665, 3.61], [-2.558, 3.822, 4.507], [-2.555, 6.399, 4.509], [0.007, 6.392, 4.52], [0.008, 8.939, 4.508], [2.545, 3.841, 4.509], [2.56, 6.384, 4.513], [-0.002, 1.281, 4.526], [-0.004, 3.824, 4.522], [-1.279, 6.416, 5.396], [-1.288, 3.805, 5.406], [3.829, 3.854, 5.396], [1.286, 8.92, 5.409], [1.283, 1.299, 5.416], [1.296, 6.373, 5.428], [3.827, 6.372, 5.439], [1.268, 3.837, 5.437], [-1.287, 5.095, 6.276], [-3.839, 5.103, 6.289], [-1.282, 7.724, 6.292], [3.812, 5.089, 6.328], [1.314, 7.632, 6.359], [1.273, 5.131, 6.349], [-1.289, 2.549, 6.354], [1.299, 2.557, 6.352], [-2.566, 5.1, 7.018], [2.589, 7.423, 7.255], [0.004, 7.711, 7.196], [2.585, 2.802, 7.222], [-0.009, 5.113, 7.245], [5.062, 5.109, 7.265], [2.551, 4.983, 7.276], [0.01, 2.553, 7.302], [-0.322, 6.462, 8.077], [0.081, 8.946, 8.094], [0.109, 3.859, 8.104], [-0.105, 1.266, 8.114], [-2.516, 5.289, 8.393], [-1.869, 6.659, 8.544], [2.014, 3.665, 9.457], [3.138, 6.566, 9.501], [-4.142, 5.582, 9.7], [-0.981, 4.535, 9.708], [0.107, 7.753, 9.703], [-2.001, 6.737, 10.477], [1.073, 5.623, 10.523], [4.095, 4.618, 10.553], [-2.995, 3.542, 10.569], [0.027, 2.542, 10.582], [-1.506, 8.207, 11.46], [0.577, 4.068, 11.499], [1.6, 7.151, 11.5], [-2.529, 5.104, 11.536], [-0.513, 1.04, 11.524], [-0.467, 6.139, 12.227], [1.575, 2.051, 12.241], [2.58, 5.115, 12.24], [-1.493, 3.066, 12.262], [0.552, 9.208, 12.273], [-2.513, 5.116, 14.06], [-1.496, 8.177, 14.065], [0.553, 4.093, 14.07], [-0.48, 1.022, 14.076], [1.569, 7.158, 14.072], [0.551, 9.204, 14.772], [1.57, 2.046, 14.764], [-1.494, 3.073, 14.773], [2.592, 5.112, 14.768], [-0.472, 6.137, 14.765], [-4.049, 5.622, 15.758], [2.084, 3.577, 15.757], [-0.986, 4.605, 15.758], [3.101, 6.648, 15.762], [0.036, 7.672, 15.762], [-2.003, 6.649, 16.647], [4.127, 4.606, 16.649], [1.058, 5.626, 16.65], [0.038, 2.563, 16.646], [-3.029, 3.578, 16.646], [-4.05, 5.627, 17.538], [2.082, 3.581, 17.537], [-0.986, 4.602, 17.539], [3.103, 6.645, 17.541], [0.037, 7.67, 17.539], [1.571, 2.051, 18.522], [2.591, 5.115, 18.524], [-0.476, 6.136, 18.524], [-1.497, 3.068, 18.522], [0.547, 9.204, 18.527], [-2.518, 5.112, 19.226], [-1.496, 8.179, 19.227], [0.545, 4.092, 19.228], [-0.475, 1.026, 19.229], [1.568, 7.16, 19.227], [1.574, 2.048, 21.05], [2.596, 5.116, 21.05], [-0.474, 6.137, 21.049], [-1.495, 3.07, 21.046], [0.545, 9.205, 21.047], [-2.515, 5.116, 21.773], [-1.496, 8.182, 21.774], [0.548, 4.091, 21.77], [-0.472, 1.025, 21.775], [1.569, 7.161, 21.771], [-2.006, 6.642, 22.827], [4.122, 4.602, 22.825], [1.059, 5.624, 22.831], [0.037, 2.556, 22.829], [-3.029, 3.582, 22.831], [-4.049, 5.624, 23.549], [2.083, 3.577, 23.546], [-0.98, 4.596, 23.551], [3.101, 6.644, 23.547], [0.033, 7.671, 23.544]]}}], "notes_on_the_results": {"notes": ["the search could add or remove atoms at the chemical potentials given, as if from a reservoir, and the interface energy includes what that gained; had the two crystals been their only source, with pure elements left over, the same cells would give 4.89 J/m², or less if those elements reacted in turn"]}, "run_times": ["structure search with the learned potential PET-MAD (259 atoms): 1,935 s on 16 vCPUs (AMD EPYC).", "r²SCAN relaxation in our DFT code (259 atoms): 566 s on 16 vCPUs (Intel Xeon).", "r²SCAN single point in our DFT code (259 atoms): 1,263 s on 16 vCPUs (Intel Xeon)."]}